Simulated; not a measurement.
{"formula": "VRhIr4", "space_group": "Cmmm", "property": "Bader charges", "method": {"name": "r²SCAN, with Bader's analysis of the density", "program": "our DFT code", "known_error": "In our tests on over 100 crystals, our DFT code's and VASP's mean charges of an element differed by 0.01 e in the median, and by about 0.3 e at most, in perchlorates, where our DFT code's match a calculation with all the electrons."}, "notes": ["A Bader charge is not an oxidation state: in a salt it's usually smaller, and in an alloy it also counts how the atoms share the space.", "Our own script averages the atoms' charges, and gives any maximum of the density on a bond between two like atoms of a non-metal or metalloid to those atoms.", "Electrons between the atoms, as in an electride, count as an atom's unless the density has a maximum there.", "The values leave out spin–orbit coupling."], "structure": {"cell": {"a": 3.811, "b": 11.393, "c": 3.834}, "sites": [["V", "2a", 0, 0, 0], ["Rh", "2c", 0.5, 0, 0.5], ["Ir", "4i", 0, 0.3396, 0], ["Ir", "4j", 0, 0.1662, 0.5]], "relaxed_in": "r²SCAN", "starting_structure": "a calculated one from the Alexandria database"}, "values": {"mean_charges_e": {"V": 1.39, "Rh": -0.17, "Ir": -0.3}, "mean_basin_volumes_Å3": {"V": 8.5, "Rh": 13.6, "Ir": 15.3}}, "ground_state": {"method": "r²SCAN", "program": "our DFT code", "energy_above_hull_meV_per_atom": 48, "magnetic_order": "none"}, "run_times": {"this_property": ["Our DFT code, r²SCAN single point with Bader charges (6 atoms, 972 k-points): 25 s on 4 vCPUs (AMD EPYC)."]}}